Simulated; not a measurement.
{"formula": "Ca3Al2Si3O12", "space_group": "Ia-3d", "property": "point defect", "of": {"defect": "F on O's site"}, "method": {"name": "r²SCAN supercell at one k-point, searched from several starting structures in PBEsol, corrected for its size, and set against HSE06's band edges", "program": "VASP 6.6.1, with our DFT code for the band edges and the permittivity, and pydefect 0.10.1 for the correction"}, "notes": ["Charges from +1 to −1 were calculated, in a supercell of 80 atoms whose images lie 10.3 Å apart. There, at one mean-value k-point, away from Γ, VASP relaxed twelve defect structures with PBEsol, and then, with r²SCAN, the best at each charge that the defect held. A relaxation stops, often at its first step in the second functional, once it is predicted to gain under 4 meV more in the first or 8 meV in the second, and that gain is counted. One that runs out of steps may have up to 50 meV left. The size correction (after Kumagai and Oba) uses a static permittivity of 8.6.", "The remaining notes are on the crystal's structure and ground state.", "The gap in r²SCAN is typically 20 to 30% too narrow, by our tests."], "caution": "Some of these results are doubtful; see the notes after them.", "structure": {"cell": {"a": 11.846}, "sites": [["Ca", "24c", 0.125, 0, 0.25], ["Al", "16a", 0, 0, 0], ["Si", "24d", 0.375, 0, 0.25], ["O", "96h", 0.0383, 0.0451, 0.6512]], "relaxed_in": "r²SCAN", "starting_structure": "a measured one from the Crystallography Open Database"}, "values": {"host_band_gap_eV": 7.07, "stable_charges": [1, -1], "transition_levels": [{"charges": "+1/-1", "above_valence_band_eV": 5.61, "below_conduction_band_eV": 1.46}], "formation_energy_with_fermi_level_at_valence_band_top_eV": {"+1": -3.01, "0": 2.95, "-1": 8.21}, "formation_energy_with_fermi_level_in_mid_gap_eV": 0.53, "growth_for_these_energies": {"favours_the_defect": "most", "chemical_potentials_from_elements_at_0_K_eV": {"F": -4.89, "O": -4.53}, "in_equilibrium_with": ["elemental Si", "solid CaF₂ from the Materials Project", "solid CaAlSiO₄F from the Materials Project"]}, "capture_of_a_carrier": {"charge_before": -1, "captures": "hole", "zero_phonon_line_eV": 5.26, "relaxation_energy_eV": 1.81, "mean_phonon_energy_meV": 83, "huang_rhys_factor": 21.8, "classical_barrier_to_nonradiative_capture_eV": 1.64, "emission_peak_if_radiative_eV": 3.45, "emission_width_at_300_K_eV": 0.95}}, "ground_state": {"method": "r²SCAN", "program": "our DFT code", "energy_above_hull_meV_per_atom": 0, "magnetic_order": "none"}, "notes_on_the_results": {"notes": ["Aligned by the mean electrostatic potential, HSE06's valence-band top lies 0.86 eV below r²SCAN's, and its conduction-band bottom 0.33 eV above r²SCAN's, whose gap is 5.87 eV with the supercell's settings. Unless it is said below, a deep level stays put while those edges move, so its depth changes by that edge's shift.", "The level (+1/−1) takes more than one electron at once (negative U), and there the charge 0 lies 0.35 eV higher.", "At a charge of +1, it has 1 Si at 1.71 Å, 1 Al at 2.23 Å and 2 Ca at 2.42 to 2.64 Å, where O had 1 Si at 1.65 Å, 1 Al at 1.92 Å and 2 Ca at 2.32 to 2.49 Å. At a charge of −1, it has 1 Al at 1.83 Å and 2 Ca at 2.23 to 2.36 Å, where O had 1 Si at 1.65 Å, 1 Al at 1.92 Å and 2 Ca at 2.32 to 2.49 Å (of which 1 Si is now 3.00 Å away), and lies 0.4 Å off the site, and one Si atom has moved 1.0 Å away from the defect's site.", "At a charge of −1 the defect can capture a hole from the valence-band top, which frees 5.26 eV. The atoms then move, by 1.9 amu^½ Å in mass-weighted distance, and give 1.81 eV to phonons, so the emission peaks at 3.45 eV. Of that relaxation, 0.36 eV is the correction for the cell's size, mostly for the ions' polarisation beyond it. The motion and its forces are only those within the cell. By the forces that set off that motion, the phonons' mean energy is 83 meV, and so the Huang–Rhys factor is 22. That makes the band 0.91 eV wide at half its height in the cold, and 0.95 eV at 300 K. The two states' parabolas cross 1.6 eV up, which is the classical barrier to capture without light. Any error in HSE06's gap passes into these energies. This capture is at the level (0/−1), 5.26 eV above the valence-band top and 1.80 eV below the conduction-band bottom. That isn't among the levels above, since the state at a charge of 0 misses being stable by 0.35 eV where it comes nearest. In that state, with one unpaired electron and 37% of the atoms' spin on one Si, it has 1 Al at 1.84 Å and 2 Ca at 2.24 to 2.37 Å, where O had 1 Si at 1.65 Å, 1 Al at 1.92 Å and 2 Ca at 2.32 to 2.49 Å (of which 1 Si is now 2.81 Å away), and lies 0.3 Å off the site, and one Si atom has moved 0.9 Å away from the defect's site. Stiff modes rule the phonons' mean energy, so the Huang–Rhys factor is a lower bound. The hole is taken from its band's edge, though by this method it first traps itself in this crystal, by 0.77 eV, which would lower the zero-phonon line by as much. In our tests in GaN, this method's emission peaks were 0.15 to 0.9 eV too low.", "F₂ and O₂ are taken as no richer than at 1000 K and 1 bar, and all else is at 0 K. With the Fermi level less than 3.01 eV above the valence-band top its energy is below zero, so it would form until it had pushed the Fermi level back.", "Only the nearest neighbours are listed, so longer bonds may be left out. HSE06 often makes so wide a gap too narrow, by a few tenths of an eV or, in the widest, by over 2 eV, so levels may lie further from one edge or both than is given, and one just inside the true gap may be missed. The edges' error also passes into the formation energies of charged states, and of those with a shallow or localised carrier."], "on_the_method": {"known_error": "Twenty donors' levels were 0.15 eV from measured ones on average, but the seven deeper than 0.1 eV were 0.4 off and the worst 1.4; formation energies were 0.5 eV off for Schottky and Frenkel pairs, nearly all in halides, and a like calculation of neutral oxygen vacancies was 0.8 eV off."}}, "run_times": {"this_property": ["Our DFT code, r²SCAN single point (80 atoms, 3×3×3 k-mesh): 8 s on 16 vCPUs (AMD EPYC).", "Our DFT code, HSE06 single point (80 atoms, 2×2×2 k-mesh): 2.9 min on 16 vCPUs (AMD EPYC).", "Our DFT code, r²SCAN single point with band energies (80 atoms, 3×3×3 k-mesh, bands at 4 k-points): 12 s on 16 vCPUs (AMD EPYC).", "Our DFT code, r²SCAN DFPT Γ-point phonons, permittivity and Born charges with their ground state (80 atoms, 3×3×3 k-mesh, further k-points of its own for the field's response): 9.0 min on 16 vCPUs (Intel Xeon).", "pydefect, finite-size charge corrections, 16 runs: 2 to 3 s each on 4 vCPUs (AMD EPYC), summing to 38 s.", "Its runs, timed or not, include those on the perfect crystal, and any on an element, but not those behind its hull of competing phases."]}}